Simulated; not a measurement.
{"formula": "C6H18Cl4MnN2", "space_group": "P2_1/c", "property": "Bader charges", "method": {"name": "r²SCAN+rVV10, with Bader's analysis of the density", "program": "our DFT code", "known_error": "In our tests on over 100 crystals, our DFT code's and VASP's mean charges of an element differed by 0.01 e in the median, and by about 0.3 e at most, in perchlorates, where our DFT code's match a calculation with all the electrons."}, "notes": ["Sites are numbered by element in the order of the structure's list, and are given only where an element's atoms differ by 0.05 e or more.", "A Bader charge is not an oxidation state: in a salt it's usually smaller, and in an alloy it also counts how the atoms share the space.", "Our own script averages the atoms' charges, and gives any maximum of the density on a bond between two like atoms of a non-metal or metalloid to those atoms.", "The remaining notes are on the crystal's structure and ground state.", "Without a U, the gap in r²SCAN+rVV10 of a compound with moments on an open d shell can be several times too narrow.", "r²SCAN+rVV10 can choose the wrong magnetic order, or give one to a crystal that really has none."], "values": {"mean_charges_e": {"N": -1.13, "H": 0.18, "Mn": 1.43, "C": 0.11, "Cl": -0.76}, "charges_of_unlike_sites_e": {"H1": 0.48, "H2": 0.48, "H3": 0.48, "H4": 0.07, "H5": 0.07, "H6": 0.02, "H7": 0.01, "H8": -0.01, "H9": -0.01, "C1": 0.28, "C2": 0.02, "C3": 0.04}, "mean_basin_volumes_Å3": {"N": 12.5, "H": 5.8, "Mn": 11.1, "C": 8.4, "Cl": 30.2}}, "structure": {"cell": {"a": 13.381, "b": 7.234, "c": 7.036, "beta": 92.97}, "sites": [["N", "4e", 0.1715, 0.0171, 0.4938], ["H", "4e", 0.1134, 0.5515, 0.0542], ["H", "4e", 0.1614, 0.0088, 0.3478], ["H", "4e", 0.1679, 0.156, 0.528], ["H", "4e", 0.267, 0.7102, 0.0196], ["H", "4e", 0.2736, 0.5553, 0.2146], ["H", "4e", 0.3475, 0.028, 0.3184], ["H", "4e", 0.3532, 0.1828, 0.5115], ["H", "4e", 0.4566, 0.695, 0.0096], ["H", "4e", 0.4638, 0.5367, 0.1991], ["Mn", "2a", 0, 0, 0], ["C", "4e", 0.2693, 0.5644, 0.0596], ["C", "4e", 0.3557, 0.0359, 0.4739], ["C", "4e", 0.4556, 0.5469, 0.0434], ["Cl", "4e", 0.0192, 0.7287, 0.2308], ["Cl", "4e", 0.1842, 0.0447, 0.0311]], "relaxed_in": "r²SCAN+rVV10", "starting_structure": "a measured one from the Crystallography Open Database"}, "ground_state": {"method": "r²SCAN+rVV10", "program": "our DFT code", "energy_above_hull_meV_per_atom": 47, "magnetic_order": "antiferromagnetic"}, "notes_on_the_results": {"notes": ["The basins leave out 9% of the cell, where the density is under 0.001 electrons per bohr³."]}, "run_times": {"this_property": ["Our DFT code, r²SCAN+rVV10 single point with Bader charges (62 atoms, 75 k-points, spin-polarised): 2.7 min on 16 vCPUs (AMD EPYC)."]}}